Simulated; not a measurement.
{"formula": "BiPtTeO6", "space_group": "P-31c", "property": "relaxed structure and formation energy", "method": {"name": "r²SCAN", "program": "dft", "known_error": "On oxides and halides in our tests, it missed measured formation enthalpies by 0.07 eV per atom and volumes by 1% on average. Its competing phases and elements may have used any of our builds. Put on one zero, their energies agreed within 0.13 meV per atom in nine of ten, but about one magnetic run in fifty ended in another state."}, "notes": ["A learned potential took the relaxation's first steps, and DFT finished it. No distortion of lower symmetry was looked for, except any that an order of spins or orbitals brings, so the crystal may be unstable against one.", "The values with spin–orbit coupling rest on a further run, with no atom moved. All the others leave it out. In our tests on four compounds of Pb, formation energies lay 0.12 eV per atom below measured enthalpies on average without the coupling, and 0.03 below with it.", "The hull is built from a list of measured and predicted phases of these elements, in the same method. Most of those were relaxed by a learned potential and then loosely by DFT, which in a few left the potential's cell as it was.", "In our tests the cohesive energies of 22 transition metals missed by 0.4 eV per atom on average, and a compound carries its elements' errors in proportion.", "Without spin–orbit coupling, which lowers free atoms of Tl, Pb, Bi and Po, the cohesive energy is too high.", "The states at the Fermi level are averaged over about 0.1 eV.", "Our list of phases has no other structure of this formula, so none was compared."], "structure": {"cell": {"a": 5.342, "c": 10.027}, "sites": [["Bi", "2b", 0, 0, 0], ["Pt", "2c", "1/3", "2/3", 0.25], ["Te", "2d", "2/3", "1/3", 0.25], ["O", "12i", -0.0051, 0.359, 0.1414]], "relaxed_in": "r²SCAN", "before_relaxation": {"source": "a calculated one from the Alexandria database", "space_group": "P-31c", "cell": {"a": 5.411, "c": 10.068}, "sites": [["Bi", "2b", 0, 0, 0], ["Pt", "2c", "1/3", "2/3", 0.25], ["Te", "2d", "2/3", "1/3", 0.25], ["O", "12i", 0.0011, 0.3619, 0.1396]]}}, "values": {"formation_energy_eV_per_atom": -0.922, "energy_above_hull_meV_per_atom": 106, "cohesive_energy_eV_per_atom": 3.95, "band_gap_eV": 0.0, "states_at_fermi_level_per_eV_per_atom": 0.2, "unenhanced_sommerfeld_coefficient_mJ_per_K2_per_mol_of_atoms": 0.46, "density_g_per_cm3": 8.41, "volume_Å3_per_atom": 13.77, "magnetic_order": "none", "formation_energy_with_spin_orbit_eV_per_atom": -0.876, "band_gap_with_spin_orbit_eV": 0.0, "states_at_fermi_level_with_spin_orbit_per_eV_per_atom": 0.28, "dimensions_of_bonding": 3, "is_polar": false, "nearest_neighbours_Å": {"Te–O": 2.01, "Pt–O": 2.05, "Bi–O": 2.4}, "neighbours": {"Bi": "6 O at 2.40 Å [BiO₆ octahedron]", "Pt": "6 O at 2.05 Å [PtO₆ octahedron, angles 80 to 94°]", "Te": "6 O at 2.01 Å [TeO₆ octahedron, angles 82 to 93°]", "O": "1 Te at 2.01 Å, 1 Pt at 2.05 Å (Te–O–Pt 99°) and 1 Bi at 2.40 Å"}, "shortest_distances_of_other_pairs_Å": {"Bi–Pt": 3.97}, "lowest_mixture_of_other_formulas": [{"formula": "BiTeO4", "space_group": "Cc", "share_of_atoms": 0.667, "formation_energy_eV_per_atom": -1.229, "structure_is_from": "the Materials Project"}, {"formula": "PtO2", "space_group": "Pnnm", "share_of_atoms": 0.333, "formation_energy_eV_per_atom": -0.625, "structure_is_from": "the Materials Project"}], "energy_above_that_mixture_meV_per_atom": 106}, "notes_on_the_results": {"notes": ["Through its 6 O, Bi shares corners with 6 Pt and 6 Te. Through its 6 O, Pt shares edges with 3 Te, and corners with 6 Bi. Through its 6 O, Te shares edges with 3 Pt, and corners with 6 Bi.", "The formation energy is relative to rhombohedral Bi, fcc Pt, trigonal Te and O₂ molecules.", "No lower state came from starting with parallel or opposed spins.", "Its electrons could fill whole bands, but these overlap the next by at least 0.89 eV."]}, "run_times": {"relaxation_and_ground_state": ["The learned potential PET-MAD, first guess at the structure, which DFT may not use (18 atoms): 11 s on 4 vCPUs (Intel Xeon).", "r²SCAN single point, 8 runs (18 atoms): from 7 s (75 k-points, light settings) to 16 s (75 k-points, spin-polarised, light settings) on 4 vCPUs (AMD EPYC), summing to 89 s.", "r²SCAN single point, 4 runs: from 10 s (18 atoms, 405 k-points) to 21 s (36 atoms, 54 k-points, spin-polarised, light settings) on 16 vCPUs (AMD EPYC), summing to 57 s.", "r²SCAN relaxation (18 atoms, 196 k-points, 6 steps): 10 s on 16 vCPUs (AMD EPYC).", "r²SCAN single point with band energies (18 atoms, 256 k-points, bands at 123 k-points): 18 s on 16 vCPUs (AMD EPYC).", "r²SCAN single point with density of states (18 atoms, 75 k-points, 600-point k-mesh for the density of states): 8 s on 16 vCPUs (AMD EPYC).", "r²SCAN+SOC single point with density of states (18 atoms, 75 k-points, 600-point k-mesh for the density of states): 27 s on 16 vCPUs (AMD EPYC).", "Together these used 39 vCPU-minutes."]}}